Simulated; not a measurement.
{"formula": "Ta3Sb", "space_group": "P4/mmm", "property": "orbital make-up of the electronic states", "method": {"name": "r²SCAN, with Löwdin's projections of the states", "program": "our DFT code", "known_error": "In our tests on 61 crystals, our DFT code and VASP agreed within 0.05 eV on a centre and 1 point on a share nine times in ten, but another choice of orbitals often changes a share by 10 to 60% of itself, and typically moves a centre by 0.1 eV, or by 0.3 for an early metal's d and 0.7 for a metal's p."}, "notes": ["Our DFT code projects the states on free atoms' orbitals, made orthogonal by Löwdin's method, and our own script averages over energy, so counts and shares are approximate.", "A shell's centre is the mean energy of the middle 80% of its filled states, over all its element's atoms, and its marks are the means around their 10% and 90% points. Its count includes its share of the bonds, so a formally empty shell has one too.", "Energies are from the Fermi level, and states are counted down to −17 eV. A shell may have gaps between its marks, so its centre is a mean and needn't be a level. Weight in a distant band can pull a mark far out, and the centre too.", "Densities of states are of both spins, and are converged to about 5%, except beside narrow peaks and in dips. Those at the Fermi level are averaged over about 0.1 eV, so beside a steep edge they take in its tail.", "The rest of the states lies in shells that aren't named, such as most elements' outer s, or in no orbital, as between the atoms. Most metals' empty p shells aren't projected on, so their neighbours' counts and shares take in part of that weight.", "These states are calculated without spin–orbit coupling, which would split Sb 5p and Ta 5d."], "caution": "The crystal's structure or ground state is in some doubt; see the notes after the results.", "values": {"filled_shells": {"Ta 5d": {"electrons_per_atom": 4.1, "centre_eV": -2.46, "lower_mark_eV": -5.3, "upper_mark_eV": -0.7}, "Sb 5s": {"electrons_per_atom": 1.4, "centre_eV": -11.11, "lower_mark_eV": -12.4, "upper_mark_eV": -6.9}, "Sb 5p": {"electrons_per_atom": 3.4, "centre_eV": -4.7, "lower_mark_eV": -7.0, "upper_mark_eV": -2.0}}, "states_at_the_fermi_level_per_eV_per_atom": 0.51, "mean_states_per_eV_per_atom_in_ranges_from_the_fermi_level": {"−1.5 to 0 eV": 0.64, "−0.3 to 0 eV": 0.52, "0 to 0.3 eV": 0.51, "0 to 1.5 eV": 0.69}, "shares_at_the_fermi_level_percent": {"Ta 5d": 86, "Sb 5p": 4, "Sb 5s": 1, "the rest": 9}, "states_at_the_fermi_level_per_eV_per_atom_of_its_element": {"Ta 5d": 0.58, "Sb 5s": 0.025, "Sb 5p": 0.073}}, "structure": {"cell": {"a": 3.543, "c": 5.968}, "sites": [["Ta", "1a", 0, 0, 0], ["Ta", "2h", 0.5, 0.5, 0.2444], ["Sb", "1b", 0, 0, 0.5]], "relaxed_in": "r²SCAN", "starting_structure": "a calculated one from the Alexandria database"}, "ground_state": {"method": "r²SCAN", "program": "our DFT code", "energy_above_hull_meV_per_atom": 101, "magnetic_order": "none"}, "notes_on_the_results": {"notes": ["Within 1.5 eV of the Fermi level the density of states, per eV and atom and averaged over about 0.1 eV, is highest (1.28) at the lower end of that range. Within 1.5 eV of the Fermi level it is lowest (0.36) at −0.40 eV.", "The remaining notes are on the crystal's structure and ground state.", "The crystal lies 101 meV per atom above another structure of this formula, a measured one (COD 1538657) in space group Pm-3n."]}, "run_times": {"this_property": ["Our DFT code, r²SCAN single point with density of states (4 atoms, 600 k-points, 3,971-point k-mesh for the density of states): 26 s on 4 vCPUs (Intel Xeon)."]}}